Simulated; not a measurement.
{"formula": "ZrNbO4", "space_group": "I4_1md", "property": "magnetic ground state among collinear orders", "method": {"name": "r²SCAN", "program": "dft", "known_error": "On oxides and halides that come out as metals without a U in our tests, it told rightly whether a magnet has a net moment or is an antiferromagnet in 25 of 44, and gave moments to 32 of 38 that have no magnetic order. Its competing phases and elements may have used one too. Put on one zero, their energies agreed within 0.13 meV per atom in nine of ten, but about one magnetic run in fifty ended in another state."}, "notes": ["The moments are spins alone, and a site's is that within a sphere whose radius is about 0.4 of its atom's shortest bond. That holds only a third to three quarters of a 4d or 5d ion's spin.", "The polarisation is averaged over about 0.1 eV.", "Without a U, r²SCAN can turn an insulating oxide or halide with moments into a metal.", "r²SCAN can give a metal moments that are too large, or that the real one lacks, and can choose the wrong order."], "caution": "Some of these results are doubtful; see the notes after them.", "structure": {"cell": {"a": 6.839, "c": 6.364}, "sites": [["Zr", "4a", 0, 0, 0], ["Nb", "4a", 0, 0, 0.4985], ["O", "8b", 0, 0.2996, 0.5155], ["O", "8b", 0, 0.305, 0.0009]], "relaxed_in": "r²SCAN", "starting_structure": "a calculated one from the Alexandria database"}, "values": {"magnetic_order": "ferromagnetic", "kind_of_order_is_decided_in_this_method": true, "net_moment_μB_per_formula_unit": 1.0, "magnetisation_T": 0.16, "site_moments_μB": {"Zr": 0.04, "Nb": 0.47}, "spin_polarisation_at_fermi_level_percent": 100, "whole_band_gap_of_the_insulating_spin_eV": 3.77, "list_of_orders": [{"order": "parallel spins", "energy_meV_per_magnetic_atom": 0}, {"order": "spins opposed in 1/4 of the Nb–Nb pairs at 3.77 Å, half at 5.79 Å and 1/4 at 5.87 Å", "energy_meV_per_magnetic_atom": 37}, {"order": "spins opposed in 1/4 of the Nb–Nb pairs at 3.77 Å, half at 5.79 Å and 3/4 at 5.87 Å", "energy_meV_per_magnetic_atom": 40}, {"order": "spins opposed in half of the Nb–Nb pairs at 3.77 Å, all at 5.79 Å and half at 5.87 Å", "energy_meV_per_magnetic_atom": 64}]}, "ground_state": {"method": "r²SCAN", "program": "dft", "energy_above_hull_meV_per_atom": 95}, "notes_on_the_results": {"notes": ["By their coarse meshes of k-points, the list's energies can be several meV off.", "Another structure of this formula, one from the Materials Project in space group C2/c, lies 15 meV per atom below the crystal.", "This is the lowest state found from 12 collinear starts. The list's distances and energies, per Nb, are from rougher runs with fewer k-points, on the structure relaxed from parallel spins. With the two compared states relaxed and with the full k-points, the best other state lies 21 meV per Nb higher. The list leaves out further states, from +72 up.", "It is a half-metal, with its gap in the minority spin."]}}